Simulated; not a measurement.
{"material": "A free film of polar orthorhombic (Pca2₁) ZrO2 with (111) faces, 6 layers of cations thick, at its crystal's own lattice, with 1 × (OH⁻ added on the polarisation's positive face and H⁺ added on its negative one) in the cell, doped with 1 × (2 N for O and 1 O vacancy) in the cell", "series": ["A free film of ZrO2, 6 layers of cations thick, with 4 in each, at its crystal's own lattice, doped with 1 × (2 N for O and 1 O vacancy) in the cell. What changes is the phase and its face.", "A free film of a compound in the phase polar orthorhombic (Pca2₁) with (111) faces, 6 layers of cations thick, at its crystal's own lattice, with 1 × (OH⁻ added on the polarisation's positive face and H⁺ added on its negative one) in the cell, doped with 1 × (2 N for O and 1 O vacancy) in the cell. What changes is the compound.", "A free film of polar orthorhombic (Pca2₁) ZrO2 with (111) faces, 6 layers of cations thick, at its crystal's own lattice, with 1 × (OH⁻ added on the polarisation's positive face and H⁺ added on its negative one) in the cell, doped with 1 × (a dopant's neutral group) in the cell. What changes is the dopant."], "method": "Plane-wave PAW DFT in VASP 6.6.1, with static nuclei and a 600 eV cutoff, on a neutral periodic film of Zr24O46N2H2 with 14 Å of vacuum and a dipole correction. It was cut from the crystal's r²SCAN+rVV10 structure (indexed on a cell of 5.273, 5.062 and 5.085 Å at 90.0°, 90.0° and 90.0°), with a face of 7.175 × 7.310 Å at 60.8°. Energies are on a 1×2 k-mesh that is shifted off Γ. Levels are on a 2×2 one with Γ, which can miss a band's edge, and so are HSE06's energies, as differences from r²SCAN+rVV10's. One-shot HSE06 is HSE06's energy and levels on r²SCAN+rVV10's orbitals, without self-consistency. There is no vibrational energy, substrate or electrode. The cell has 24 cation sites, 4 in each layer, so the dopants aren't dilute. At each depth the learned potential PET-MAD, with an electrostatic term of ours, searched their sites and surroundings, from the undoped film's r²SCAN+rVV10 structure. The dopants stay in the named layers of cations, or for an anion beside them, and anything that only balances their charge may lie about a layer further. The middle is only 2 layers under a face's, so it isn't the bulk. It is both central layers, which dopants may share, so the sign of the vacuum's step there can depend on which the search took. The faces' water and hydroxyls start as in the undoped film. Their protons may move, and their O may be replaced or taken, but they weren't otherwise searched again. A vacancy is the undoped film's site that ends empty, so one at an adsorbed water's or hydroxyl's place means that this has filled the vacancy in the lattice. r²SCAN+rVV10 relaxed the lowest few, with every atom free and steps from PET-MAD, and the other functionals' values are single points on the lowest that keeps the phase, or failing that the lowest. For the solution energy the undoped film takes up 2 NH3 and gives off 3 H2O, with molecules as free ones at 0 K. By our own mark, a doped film keeps its phase if the bonds of the half of its cations that lie furthest from the dopants are, as vectors, within 0.16 Å of the undoped film's on average.", "known_errors": ["r²SCAN+rVV10's segregation energies, against 4 estimated from annealed surfaces (Y in ZrO2 and Al2O3, Ca in MgO and Mg in Al2O3): 143% off on average (our mark is 50%), and 3 are too large in size; 4 of 4 have the right sign. This missed our marks. Their trends across dopants, and the solution energies, are unchecked.", "The crystals' ionisation energies in HSE06, one-shot or self-consistent, against 9 from photoemission on oxides and GaN: 7% off on average (our mark is 10%), and 3 are too large in size; the changes between them are 71% off (mark 50%), and 24 of 27 go the right way. This missed our marks.", "A search with twice the effort, from another seed, found a lower form, by over 0.05 eV a cell, in 3 of 35 of the dopants' depths that keep their phase. The largest gain was 1.05 eV a cell, or 70% of their mean solution energy.", "With hydrogen on the faces, the levels depend on which of several nearly tied arrangements is lowest. In 33 of our first 94 watered films with several forms, those within 0.1 eV of each other differed by over 0.5 eV in the vacuum's step, and by up to 1.9 eV, or 30% of an ionisation energy.", "In PBEsol, Quantum ESPRESSO's energies for each area differ from VASP's by 1.1% on average, in 82 of our bare films.", "On average over the 319 of our bare ZrO2 films that had both, one-shot HSE06 differs from self-consistent HSE06 by 0.2% in the energy for each area, +0.05 eV (+0.6%) in the ionisation energy and +0.12 eV (+2.4%) in the gap.", "A dopant's own empty level may be further off. One-shot gaps are wider than self-consistent ones by 10% in TiO2, 32% in CeO2, and within 5% of them in our other compounds that had both.", "A doped film often has several nearly tied forms, and which is lowest can change the vacuum's step by 1 eV, or as much as its whole size."], "doubts": ["Some of these results are doubtful; see the notes after them."], "thickness_at_the_crystal's_density_nm": 1.78, "the_polarisation's_positive_face": "bottom", "segregation_energy_eV_per_N": {"about": "The film's energy with the dopants there, over that with them in its middle.", "in the top layer": {"r²SCAN+rVV10": -0.696, "r²SCAN": -0.691, "PBEsol": -0.53, "LDA": -0.508, "one-shot HSE06": -0.621, "methods_agree_on_the_sign": "yes"}, "in the bottom layer": {"r²SCAN+rVV10": -0.958, "r²SCAN": -0.958, "PBEsol": -0.834, "LDA": -0.822, "one-shot HSE06": -0.963, "methods_agree_on_the_sign": "yes"}}, "about_the_edges": "Against the vacuum beside each face. The film's own edges are its last filled and first empty levels, wherever in the film they lie.", "the_undoped_film's_own_edges_eV": {"r²SCAN+rVV10": {"top": {"ionisation_energy": 6.09, "electron_affinity": 2.02}, "bottom": {"ionisation_energy": 6.53, "electron_affinity": 2.46}, "gap": 4.08}, "one-shot HSE06": {"top": {"ionisation_energy": 6.86, "electron_affinity": 1.54}, "bottom": {"ionisation_energy": 7.3, "electron_affinity": 1.99}, "gap": 5.31}}, "about_the_sites": "Coordinations are Hoppe's effective ones, with their weighted bond lengths, and charges are Bader's. A vacancy's place is the undoped film's O site that is left over when the others are paired with the doped film's anions. Those often move so that two or more sites share the vacancy, and another of them, a few Å away, could then as well have been given.", "with_the_dopants": {"in the top layer": {"search": "PET-MAD relaxed 1224 starts, of which 0 left the phase, and r²SCAN+rVV10 relaxed 3. The others ended +0.05 and +0.07 eV from this one.", "r²SCAN+rVV10_change_in_the_bonds_far_from_them_A": 0.01, "that_change_in_each_layer_from_the_top_A": [0.55, 0.1, 0.02, 0.01, 0.01, 0.01], "solution_energy_eV_per_N": {"r²SCAN+rVV10": 2.413, "r²SCAN": 2.361, "PBEsol": 2.201, "LDA": 2.414, "one-shot HSE06": 2.197, "methods_agree_on_the_sign": "yes"}, "change_from_the_undoped_film_in_the_top's_vacuum_over_the_bottom's_eV": {"r²SCAN+rVV10": 0.23, "r²SCAN": 0.23, "PBEsol": 0.21, "LDA": 0.2}, "the_film's_own_edges_eV": {"r²SCAN+rVV10": {"top": {"ionisation_energy": 6.03, "electron_affinity": 2.28}, "bottom": {"ionisation_energy": 6.24, "electron_affinity": 2.49}, "gap": 3.75}, "one-shot HSE06": {"top": {"ionisation_energy": 6.58, "electron_affinity": 1.82}, "bottom": {"ionisation_energy": 6.79, "electron_affinity": 2.03}, "gap": 4.76}}, "r²SCAN+rVV10_sites": [{"what": "O vacancy", "depth_under_the_top_layer_A": -1.31}, {"what": "N", "depth_under_the_top_layer_A": -0.89, "distances_to_those_before_A": [3.53], "as": "1 NH on 3 cations at 2.32 Å, -1.25 e"}, {"what": "N", "depth_under_the_top_layer_A": -0.81, "distances_to_those_before_A": [3.0, 3.54], "as": "1 N on 3 cations at 2.11 Å, -1.65 e"}]}, "in the middle": {"search": "PET-MAD relaxed 910 starts, of which 98 left the phase, and r²SCAN+rVV10 relaxed 4. The others ended -0.06 (out of the phase), +0.08 and +0.22 eV from this one.", "r²SCAN+rVV10_change_in_the_bonds_far_from_them_A": 0.06, "that_change_in_each_layer_from_the_top_A": [0.02, 0.09, 0.35, 0.6, 0.14, 0.03], "solution_energy_eV_per_N": {"r²SCAN+rVV10": 3.109, "r²SCAN": 3.053, "PBEsol": 2.731, "LDA": 2.922, "one-shot HSE06": 2.817, "methods_agree_on_the_sign": "yes"}, "change_from_the_undoped_film_in_the_top's_vacuum_over_the_bottom's_eV": {"r²SCAN+rVV10": -0.18, "r²SCAN": -0.16, "PBEsol": -0.16, "LDA": -0.17}, "the_film's_own_edges_eV": {"r²SCAN+rVV10": {"top": {"ionisation_energy": 5.92, "electron_affinity": 2.05}, "bottom": {"ionisation_energy": 6.54, "electron_affinity": 2.67}, "gap": 3.87}, "one-shot HSE06": {"top": {"ionisation_energy": 6.68, "electron_affinity": 1.59}, "bottom": {"ionisation_energy": 7.3, "electron_affinity": 2.21}, "gap": 5.09}}, "r²SCAN+rVV10_sites": [{"what": "O vacancy", "depth_under_the_top_layer_A": 8.65}, {"what": "N", "depth_under_the_top_layer_A": 8.08, "distances_to_those_before_A": [4.16], "as": "1 N on 4 cations at 2.10 Å, -1.63 e"}, {"what": "N", "depth_under_the_top_layer_A": 6.64, "distances_to_those_before_A": [4.62, 4.39], "as": "1 N on 4 cations at 2.20 Å, -1.77 e"}]}, "in the bottom layer": {"search": "PET-MAD relaxed 1246 starts, of which 0 left the phase, and r²SCAN+rVV10 relaxed 3. Of PET-MAD's starts, 2 came from the forms that like dopants or hosts take. The others ended +0.00 and +0.04 eV from this one.", "r²SCAN+rVV10_change_in_the_bonds_far_from_them_A": 0.0, "that_change_in_each_layer_from_the_top_A": [0.0, 0.0, 0.01, 0.02, 0.08, 0.4], "solution_energy_eV_per_N": {"r²SCAN+rVV10": 2.151, "r²SCAN": 2.094, "PBEsol": 1.898, "LDA": 2.1, "one-shot HSE06": 1.855, "methods_agree_on_the_sign": "yes"}, "change_from_the_undoped_film_in_the_top's_vacuum_over_the_bottom's_eV": {"r²SCAN+rVV10": 0.23, "r²SCAN": 0.23, "PBEsol": 0.24, "LDA": 0.25}, "the_film's_own_edges_eV": {"r²SCAN+rVV10": {"top": {"ionisation_energy": 5.81, "electron_affinity": 2.06}, "bottom": {"ionisation_energy": 6.02, "electron_affinity": 2.26}, "gap": 3.76}, "one-shot HSE06": {"top": {"ionisation_energy": 6.42, "electron_affinity": 1.63}, "bottom": {"ionisation_energy": 6.63, "electron_affinity": 1.83}, "gap": 4.8}}, "r²SCAN+rVV10_sites": [{"what": "N", "depth_under_the_top_layer_A": 14.15, "as": "1 N on 4 cations at 2.13 Å, -1.66 e"}, {"what": "O vacancy", "depth_under_the_top_layer_A": 16.19, "distances_to_those_before_A": [3.18]}, {"what": "N", "depth_under_the_top_layer_A": 15.76, "distances_to_those_before_A": [2.86, 2.92], "as": "1 NH on 3 cations at 2.31 Å, -1.26 e"}]}}, "r²SCAN+rVV10_structure_with_the_dopants_in_the_bottom_layer": {"cell_A": [[7.175, 0.0, 0.0], [3.572, 6.378, 0.0], [0.0, 0.0, 32.9]], "fractional_positions": {"H": "0.6310 0.6243 0.7868; 0.3117 0.4002 0.2132", "O": "0.5844 0.5790 0.7634; 0.0751 0.2829 0.7516; 0.6451 0.1813 0.7445; 0.1291 0.6562 0.7439; 0.4813 0.9570 0.7306; 0.0061 0.0047 0.7063; 0.4685 0.5064 0.6962; 0.8475 0.5890 0.6950; 0.2701 0.2717 0.6711; 0.7366 0.9664 0.6611; 0.3233 0.8656 0.6577; 0.8104 0.3130 0.6546; 0.1396 0.6575 0.6383; 0.6662 0.6812 0.6163; 0.1308 0.1845 0.6067; 0.5157 0.2701 0.6044; 0.9231 0.9560 0.5801; 0.3891 0.6593 0.5721; 0.9839 0.5484 0.5680; 0.4709 0.9982 0.5642; 0.7989 0.3412 0.5481; 0.3275 0.3640 0.5263; 0.7891 0.8645 0.5159; 0.1713 0.9577 0.5142; 0.5801 0.6386 0.4904; 0.0488 0.3444 0.4819; 0.6447 0.2305 0.4779; 0.1313 0.6816 0.4741; 0.4579 0.0255 0.4581; 0.9873 0.0479 0.4362; 0.4493 0.5473 0.4260; 0.8305 0.6407 0.4243; 0.2438 0.3228 0.3996; 0.7094 0.0247 0.3912; 0.3071 0.9126 0.3875; 0.7910 0.3653 0.3844; 0.1199 0.7087 0.3686; 0.6517 0.7253 0.3453; 0.1025 0.2306 0.3357; 0.5011 0.3220 0.3326; 0.9033 0.0106 0.3097; 0.3723 0.7032 0.3010; 0.9802 0.5854 0.3000; 0.7657 0.4076 0.2646; 0.7816 0.8940 0.2456; 0.1394 0.0018 0.2421", "Zr": "0.3160 0.3197 0.7290; 0.3220 0.7934 0.7221; 0.8103 0.3357 0.7217; 0.8096 0.8656 0.7203; 0.0006 0.9972 0.6371; 0.9848 0.4870 0.6359; 0.4808 0.5332 0.6323; 0.4675 0.0255 0.6286; 0.6604 0.6768 0.5476; 0.6493 0.1658 0.5442; 0.1382 0.2206 0.5420; 0.1282 0.7080 0.5389; 0.3205 0.3607 0.4574; 0.3087 0.8498 0.4543; 0.7983 0.9034 0.4516; 0.7869 0.3925 0.4489; 0.9791 0.0435 0.3677; 0.9741 0.5295 0.3649; 0.4571 0.5856 0.3616; 0.4460 0.0745 0.3574; 0.6584 0.7261 0.2810; 0.6213 0.2007 0.2741; 0.1292 0.2481 0.2719; 0.1083 0.7661 0.2672", "N": "0.4489 0.0482 0.2933; 0.2896 0.4166 0.2441"}}, "notes_on_the_results": {"doubts": ["With the host's own atoms put back, the film with the dopants in the top layer relaxes in PET-MAD to 0.32 eV over the undoped film, so its values probably include a lasting rearrangement of the host or its protons.", "The film with the dopants in the middle is only metastable. Another, in which the bonds far from them change by 0.49 Å, lies 0.06 eV a cell lower in r²SCAN+rVV10. No barrier towards the lower film was calculated, so this one may only rest on a shoulder on the way there.", "With the host's own atoms put back, the film with the dopants in the bottom layer relaxes in PET-MAD to 0.53 eV over the undoped film, so its values probably include a lasting rearrangement of the host or its protons.", "The undoped film may have such a lower form too, whether or not its own record has found one, so this doesn't show that the dopants cause it."]}, "run_times": ["a crystal's r²SCAN+rVV10 relaxation in VASP, with steps from PET-MAD (12 atoms): 1,361 s on 16 vCPUs (AMD EPYC).", "a search of the faces with the learned potential PET-MAD, 4 runs (72 to 75 atoms): 209 to 513 s each on 16 vCPUs (AMD EPYC, Intel Xeon).", "a film's r²SCAN+rVV10 relaxation in VASP, with steps from PET-MAD, 13 runs (74 to 75 atoms): 789 to 1,912 s each on 16 vCPUs (AMD EPYC, Intel Xeon).", "a search of the dopants' sites with the learned potential PET-MAD, 16 runs (74 atoms): 235 to 874 s each on 32 vCPUs (AMD EPYC, Intel Xeon).", "a film's single points in VASP, in r²SCAN+rVV10, r²SCAN, PBEsol and the LDA, with Bader's charges by critic2, 4 runs (74 to 75 atoms): 1,799 to 2,574 s each on 16 vCPUs (AMD EPYC, Intel Xeon).", "a film's one-shot HSE06 single point in VASP, after one in r²SCAN+rVV10, 4 runs (74 to 75 atoms): 992 to 1,846 s each on 32 vCPUs (AMD EPYC, Intel Xeon).", "a crystal's single points in VASP, in r²SCAN+rVV10, r²SCAN, PBEsol and the LDA, with Bader's charges by critic2 (12 atoms): 209 s on 8 vCPUs (Intel Xeon).", "a crystal's one-shot HSE06 single point in VASP, after one in r²SCAN+rVV10 (12 atoms): 297 s on 8 vCPUs (AMD EPYC).", "a molecule's r²SCAN+rVV10 relaxation in VASP, and its single points in the other functionals, 2 runs (3 to 4 atoms): 344 to 457 s each on 16 vCPUs (AMD EPYC, Intel Xeon).", "a search of the dopants' sites with the learned potential PET-MAD (74 atoms): 78 s on 8 vCPUs (Intel Xeon)."]}